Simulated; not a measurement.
{"formula": "La2Bi2O7", "space_group": "Fd-3m", "property": "orbital make-up of the electronic states", "method": {"name": "r²SCAN, with Löwdin's projections of the states", "program": "our DFT code", "known_error": "In our tests on 61 crystals, our DFT code and VASP agreed within 0.05 eV on a centre and 1 point on a share nine times in ten, but another choice of orbitals often changes a share by 10 to 60% of itself, and typically moves a centre by 0.1 eV, or by 0.3 for an early metal's d and 0.7 for a metal's p."}, "notes": ["Our DFT code projects the states on free atoms' orbitals, made orthogonal by Löwdin's method, and our own script averages over energy, so counts and shares are approximate.", "A shell's centre is the mean energy of the middle 80% of its filled states, over all its element's atoms, and its marks are the means around their 10% and 90% points. Its count includes its share of the bonds, so a formally empty shell has one too.", "What a shell has below the lowest energy that is counted, as in the 2s bands of N, O and F, is left out, so its count can be short.", "Energies are from the Fermi level, and states are counted down to −12 eV, or −17 for Bi 6s. A shell may have gaps between its marks, so its centre is a mean and needn't be a level. Weight in a distant band can pull a mark far out, and the centre too.", "Densities of states are of both spins, and are converged to about 5%, except beside narrow peaks and in dips. Those at the Fermi level are averaged over about 0.1 eV, so beside a steep edge they take in its tail.", "The rest of the states lies in shells that aren't named, such as most elements' outer s, or in no orbital, as between the atoms. Most metals' empty p shells aren't projected on, so their neighbours' counts and shares take in part of that weight.", "The d shell of La is wide enough to take in part of the neighbours' states, so its weight in the filled states and at the Fermi level can be too high.", "The f shell of La is empty in the free atom, so its count is mixed in from other states, and its weight in the filled states and at the Fermi level depends much on the projection.", "These states are calculated without spin–orbit coupling, which would split Bi 6p."], "caution": "The crystal's structure or ground state is in some doubt; see the notes after the results.", "values": {"filled_shells": {"La 5d": {"electrons_per_atom": 1.1, "centre_eV": -3.95, "lower_mark_eV": -5.5, "upper_mark_eV": -2.8}, "La 4f": {"electrons_per_atom": 0.2, "centre_eV": -3.08, "lower_mark_eV": -4.6, "upper_mark_eV": -1.7}, "Bi 6s": {"electrons_per_atom": 1.5, "centre_eV": -9.31, "lower_mark_eV": -11.0, "upper_mark_eV": -0.7}, "Bi 6p": {"electrons_per_atom": 1.2, "centre_eV": -5.28, "lower_mark_eV": -6.3, "upper_mark_eV": -3.8}, "O 2p": {"electrons_per_atom": 4.9, "centre_eV": -3.63, "lower_mark_eV": -5.9, "upper_mark_eV": -2.4}}, "states_at_the_fermi_level_per_eV_per_atom": 0.49, "mean_states_per_eV_per_atom_in_ranges_from_the_fermi_level": {"−1.5 to 0 eV": 0.12, "−0.3 to 0 eV": 0.28, "0 to 0.3 eV": 0.56, "0 to 1.5 eV": 0.12}, "shares_at_the_fermi_level_percent": {"O 2p": 62, "Bi 6s": 27, "La 5d": 3, "La 4f": 2, "Bi 6p": 2, "the rest": 4}, "states_at_the_fermi_level_per_eV_per_atom_of_its_element": {"La 5d": 0.073, "La 4f": 0.067, "Bi 6s": 0.72, "Bi 6p": 0.061, "O 2p": 0.48}}, "structure": {"origin_choice": 2, "cell": {"a": 11.169}, "sites": [["La", "16c", 0, 0, 0], ["Bi", "16d", 0.5, 0.5, 0.5], ["O", "8a", 0.125, 0.125, 0.125], ["O", "48f", 0.409, 0.125, 0.125]], "relaxed_in": "r²SCAN", "starting_structure": "a calculated one from the Materials Project"}, "ground_state": {"method": "r²SCAN", "program": "our DFT code", "energy_above_hull_meV_per_atom": 59, "magnetic_order": "none"}, "notes_on_the_results": {"notes": ["Within 1.5 eV of the Fermi level the density of states, per eV and atom and averaged over about 0.1 eV, is highest (0.65) at +0.10 eV. It stays above half of that from −0.08 to +0.28 eV. Within 1.5 eV of the Fermi level it is lowest (0.000) at +1.45 eV.", "The remaining notes are on the crystal's structure and ground state.", "Learned potentials relaxed some other structures of this formula and put them higher, and DFT didn't calculate them, so one may still be lower.", "By the formula's charges, its Bi has a partly filled s shell, so in the real crystal those ions may split into two valences and open a gap. In our tests BaBiO₃, SrBiO₃ and BiO₂ were metals with one Bi site, but had gaps in lower forms with two."]}, "run_times": {"this_property": ["Our DFT code, r²SCAN single point with density of states (22 atoms, 6×6×6 k-mesh, 10×10×10 k-mesh for the density of states): 21 s on 16 vCPUs (Intel Xeon)."]}}